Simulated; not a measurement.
{"formula": "Nb3V5Ir4B8", "space_group": "Pm", "property": "orbital make-up of the electronic states", "method": {"name": "r²SCAN, with Löwdin's projections of the states", "program": "our DFT code", "known_error": "In our tests on 61 crystals, our DFT code and VASP agreed within 0.05 eV on a centre and 1 point on a share nine times in ten, but another choice of orbitals often changes a share by 10 to 60% of itself, and typically moves a centre by 0.1 eV, or by 0.3 for an early metal's d and 0.7 for a metal's p."}, "notes": ["Our DFT code projects the states on free atoms' orbitals, made orthogonal by Löwdin's method, and our own script averages over energy, so counts and shares are approximate.", "A shell's centre is the mean energy of the middle 80% of its filled states, over all its element's atoms, and its marks are the means around their 10% and 90% points. Its count includes its share of the bonds, so a formally empty shell has one too.", "Energies are from the Fermi level, and states are counted down to −12 eV, or −17 for Nb 4d, V 3d and B 2p. A shell may have gaps between its marks, so its centre is a mean and needn't be a level. Weight in a distant band can pull a mark far out, and the centre too.", "Densities of states are of both spins, and are converged to about 5%, except beside narrow peaks and in dips. Those at the Fermi level are averaged over about 0.1 eV, so beside a steep edge they take in its tail.", "The rest of the states lies in shells that aren't named, such as most elements' outer s, or in no orbital, as between the atoms. Most metals' empty p shells aren't projected on, so their neighbours' counts and shares take in part of that weight.", "These states are calculated without spin–orbit coupling, which would split Ir 5d."], "values": {"filled_shells": {"Nb 4d": {"electrons_per_atom": 4.2, "centre_eV": -3.4, "lower_mark_eV": -7.4, "upper_mark_eV": -0.7}, "V 3d": {"electrons_per_atom": 3.9, "centre_eV": -2.49, "lower_mark_eV": -6.2, "upper_mark_eV": -0.4}, "Ir 5d": {"electrons_per_atom": 7.8, "centre_eV": -4.08, "lower_mark_eV": -6.4, "upper_mark_eV": -1.2}, "B 2p": {"electrons_per_atom": 2.6, "centre_eV": -4.87, "lower_mark_eV": -8.6, "upper_mark_eV": -2.0}}, "states_at_the_fermi_level_per_eV_per_atom": 0.51, "mean_states_per_eV_per_atom_in_ranges_from_the_fermi_level": {"−1.5 to 0 eV": 0.48, "−0.3 to 0 eV": 0.54, "0 to 0.3 eV": 0.5, "0 to 1.5 eV": 0.61}, "shares_at_the_fermi_level_percent": {"V 3d": 48, "Ir 5d": 25, "Nb 4d": 15, "B 2p": 8, "the rest": 4}, "states_at_the_fermi_level_per_eV_per_atom_of_its_element": {"Nb 4d": 0.52, "V 3d": 0.98, "Ir 5d": 0.65, "B 2p": 0.1}}, "structure": {"cell": {"a": 7.259, "b": 3.204, "c": 9.316, "beta": 90.14}, "sites": [["Nb", "1a", 0, 0, 0], ["Nb", "1a", 0.3541, 0, 0.2592], ["Nb", "1b", 0.4996, 0.5, 0.7569], ["V", "1a", 0.6082, 0, 0.9946], ["V", "1a", 0.7494, 0, 0.2694], ["V", "1b", 0.1042, 0.5, 0.7637], ["V", "1b", 0.2437, 0.5, 0.494], ["V", "1b", 0.8592, 0.5, 0.4989], ["Ir", "1a", 0.5484, 0, 0.5208], ["Ir", "1a", 0.8101, 0, 0.7333], ["Ir", "1b", 0.0423, 0.5, 0.2401], ["Ir", "1b", 0.3108, 0.5, 0.021], ["B", "1a", 0.0473, 0, 0.3992], ["B", "1a", 0.0565, 0, 0.5894], ["B", "1a", 0.2854, 0, 0.6649], ["B", "1a", 0.2937, 0, 0.8596], ["B", "1b", 0.5628, 0.5, 0.3647], ["B", "1b", 0.5671, 0.5, 0.1692], ["B", "1b", 0.7889, 0.5, 0.0924], ["B", "1b", 0.7963, 0.5, 0.8951]], "relaxed_in": "r²SCAN", "starting_structure": "a calculated one from the Alexandria database"}, "ground_state": {"method": "r²SCAN", "program": "our DFT code", "energy_above_hull_meV_per_atom": 81, "magnetic_order": "none"}, "notes_on_the_results": {"notes": ["Within 1.5 eV of the Fermi level the density of states, per eV and atom and averaged over about 0.1 eV, is highest (0.84) at the upper end of that range. Within 1.5 eV of the Fermi level it is lowest (0.34) at −1.35 eV."]}, "run_times": {"this_property": ["Our DFT code, r²SCAN single point with density of states (20 atoms, 220 k-points, 1,260-point k-mesh for the density of states): 2.7 min on 16 vCPUs (Intel Xeon)."]}}